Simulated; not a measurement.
{"formula": "Al2SbAs", "space_group": "I-42d", "property": "large polarons", "method": {"name": "r²SCAN+rVV10, by Fröhlich's model and Feynman's solution of it, from the band masses, the Born charges and the vibrations at Γ, with the response to a field in r²SCAN", "program": "dft", "known_error": "In our tests on six simple semiconductors and halides, the electrons' coupling lay within 20% of the value that follows from measurements in five (listed by Devreese, arXiv:cond-mat/0004497) and was half of it in CuCl (whose measured phonon we took from memory), and holes, edges of d or f bands and compounds of Pb, Bi or Po weren't tested."}, "notes": ["Spin–orbit coupling is left out. Where an edge is made of the levels of Sb or As, other than s levels, it can change that carrier's mass severalfold, and the other values change with the mass.", "Masses are in electron masses, at the polar phonons' energy from each band edge, and α is the Fröhlich coupling. The model leaves out short-range forces, which can trap a carrier whatever its α.", "Here k is in the reciprocal vectors of the cell that is given.", "The remaining notes are on the crystal's structure and ground state.", "The gap in r²SCAN+rVV10 is typically 20 to 30% too narrow, by our tests.", "With spin–orbit coupling a gap in r²SCAN+rVV10 is usually too narrow, so it needn't be nearer the real one than the gap without."], "values": {"electron_frohlich_coupling": null, "electron_polaron_binding_meV": null, "electron_polaron_mass_m_e": null, "hole_frohlich_coupling": 0.214, "hole_polaron_binding_meV": 9.7, "hole_polaron_mass_m_e": 0.5, "mean_longitudinal_polar_phonon_meV": 45}, "structure": {"cell": {"a": 5.914, "c": 11.784}, "sites": [["Al", "8d", 0.2763, 0.25, 0.125], ["Sb", "4a", 0, 0, 0], ["As", "4b", 0, 0, 0.5]], "relaxed_in": "r²SCAN+rVV10", "starting_structure": "a calculated one from the Alexandria database"}, "ground_state": {"method": "r²SCAN+rVV10", "program": "dft", "energy_above_hull_meV_per_atom": 18, "magnetic_order": "none"}, "notes_on_the_results": {"notes": ["ε∞ is 9.37 and ε₀ is 11.0, and 1/ε∞ − 1/ε₀, as a mean over directions, is 0.0162. The longitudinal polar modes that screen most lie at about 46 meV.", "Electrons, at Γ: the conductivity mass is 0.34, and α uses ⟨√m⟩² = 0.38. Summed over the polar modes, α is 0.17, and with a mean phonon of 45 meV the length √(ħ/2mω) is 15.0 Å. The polaron is bound by 7.8 meV, and its mass is 0.35. With the band's anisotropy, the coupling adds to the polaron's mass, to first order, as α = 0.20 would in a round band. By direction and band, the masses run from about 0.23 to 1.4 or more, so one mass stands for them only roughly. None of these numbers for the electrons counts as a value, since in r²SCAN+rVV10 another valley at a point near k = (0.01, 0, 0.98), or a flat stretch of the band, lies within 0.05 eV of their edge, and the model leaves that out.", "Holes, at Γ: the conductivity mass is 0.48, and α uses ⟨√m⟩² = 0.57. Summed over the polar modes, α is 0.21, and with a mean phonon of 45 meV the length √(ħ/2mω) is 12.1 Å. The polaron is bound by 9.7 meV, and its mass is 0.50. By direction and band, the masses run from about 0.14 to 1.9 or more, so one mass stands for them only roughly.", "Each band within 0.12 eV of an edge is calculated out to 0.4 Å⁻¹ from it, and interpolated smoothly between the calculated directions. The conductivity mass is from the carriers' mean squared speed in those bands, by Boltzmann's weights. Their kT is set to two fifths of the phonons' energy, so that a parabolic band's current would be carried at that energy.", "For the coupling and the range of masses, a band is taken as a parabola in each direction, which understates α and the polaron's mass where it flattens further out. Where it doesn't reach the phonons' energy, the parabola is fitted where it comes nearest to that, and is rough. In the coupling, a split-off band counts by its Boltzmann factor at 300 K, or is left out if it's over 0.04 eV away and flat in some direction. A polaron's mass is the conductivity mass times the factor that Feynman's whole solution gives for the ellipsoid that best fits its band."]}, "run_times": {"this_property": ["r²SCAN+rVV10 finite-difference Γ-point phonons with their ground state (8 atoms, 75 k-points): 26 s on 16 vCPUs (AMD EPYC).", "r²SCAN DFPT permittivity and Born charges with their ground state (8 atoms, 75 k-points, 7×7×7 k-mesh for the density and further k-points of its own for the field's response): 73 s on 4 vCPUs (AMD EPYC).", "r²SCAN+rVV10 single point with band energies, 4 runs (8 atoms, 75 k-points): from 9 s (bands at 14 k-points) to 35 s (bands at 169 k-points) on 4 vCPUs, summing to 64 s.", "Together these used 16 vCPU-minutes."]}}